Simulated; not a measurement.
{"formula": "BaSr2LaPd", "space_group": "P4/mmm", "property": "plasma frequency and Fermi velocity", "method": {"name": "r²SCAN", "program": "The DFT code and BoltzTraP2 26.3.1", "known_error": "In our tests on 28 metals, its plasma frequencies missed the measured ones by 13% in the median and were mostly too high, most of all in the magnets Fe and FeSn, at 1.7 and 2.6 times the measured."}, "notes": ["BoltzTraP2 interpolated the bands from 612 irreducible k-points. The sums over the Fermi surface are at 300 K, without spin–orbit coupling. The plasma frequency is Drude's, unscreened. All electrons are taken to have one mean free path λ, which isn't calculated. Correlations that make electrons heavier are left out."], "values": {"plasma_frequency_eV": 2.12, "rms_fermi_velocity_1e5_m_per_s": 3.2, "resistivity_times_mean_free_path_1e-16_ohm_m2": 36.3, "lowest_plasma_frequency_eV": 1.97, "highest_plasma_frequency_eV": 2.4, "resistivity_times_mean_free_path_along_best_axis_1e-16_ohm_m2": 27.2, "resistivity_times_mean_free_path_along_worst_axis_1e-16_ohm_m2": 43.7}, "structure": {"cell": {"a": 6.266, "c": 5.681}, "sites": [["Ba", "1a", 0, 0, 0], ["Sr", "2e", 0, 0.5, 0.5], ["La", "1c", 0.5, 0.5, 0], ["Pd", "1d", 0.5, 0.5, 0.5]], "relaxed_in": "r²SCAN", "starting_structure": "a calculated one from the Alexandria database"}, "ground_state": {"method": "r²SCAN", "program": "dft", "energy_above_hull_meV_per_atom": 94, "magnetic_order": "none"}, "notes_on_the_results": {"notes": ["The plasma frequency is 1.97 eV in the ab plane and 2.40 along c, with a root mean square of 2.12. On their own k-mesh, these sums have 0.75 states per eV and atom at the Fermi level.", "The resistivity times λ is 43.7 × 10⁻¹⁶ Ω m² in the ab plane and 27.2 along c, with a harmonic mean of 36.3."]}, "run_times": {"this_property": ["r²SCAN single point with band energies, 2 runs (5 atoms, 200 k-points): 13 s (bands at 45 k-points) and 13 s (bands at 105 k-points) on 4 vCPUs (AMD EPYC).", "r²SCAN single point with band energies, 5 runs (5 atoms, 200 k-points): from 10 s to 13 s (both of those: bands at 320 k-points) on 16 vCPUs, summing to 56 s.", "BoltzTraP2, band interpolation and Boltzmann transport, 4 runs (5 atoms, 5 bands): from 3 s (45 irreducible k-points) to 4 s (612 irreducible k-points) on 4 vCPUs (AMD EPYC), summing to 13 s.", "Together these used 18 vCPU-minutes."]}}